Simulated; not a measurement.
{"formula": "GdYb(PO4)2", "space_group": "I-4m2", "property": "electric field gradients and quadrupole couplings", "method": {"name": "r²SCAN", "program": "dft", "known_error": "In our tests on 74 crystals, none a known magnet or with a U, 83 quadrupole couplings lay typically 10% from the measured ones, but small ones can be far off, and in four salts with nearly degenerate d orbitals Fe's Mössbauer splittings were mostly 1.6 to 3 times too large."}, "notes": ["The gradients are for atoms at rest. Vzz is the tensor's principal value of largest size. A coupling is the size of eQVzz/h, for the isotope's tabulated quadrupole moment Q (Stone, IAEA, INDC(NDS)-0833, 2021). A site's number counts its element's sites in the structure's order.", "Spin–orbit coupling is left out, which can move the gradients at and beside Gd and Yb. In our tests it moved some heavy elements' by next to nothing, and Bi's in Bi₂Se₃ by over half.", "The gradient at Gd is less sure than the known error says: in our tests on three metals, Gd's was 0.4 to 1.6 times the measured one.", "The gradients are those of the magnetic state, whose order, uneven filling of the orbitals or slight distortion can give a site a gradient or an asymmetry that the structure's symmetry forbids. Where it makes a site's atoms differ, the largest is given. An NQR line leaves out the hyperfine field of that order, which would split it.", "The remaining notes are on the crystal's structure and ground state.", "r²SCAN binds trivalent Yb too weakly, by about 0.6 eV for each Yb atom beyond its usual error, and divalent YbCl₂ by 0.4, in our tests against measurement. It also puts Yb's filled 4f levels too high, which narrows the gap of a compound of divalent Yb or closes it.", "Beside the open 4f shell of trivalent Ce, Eu or Yb, the gap in r²SCAN usually opens at the 4f levels, and was 4 to 8 times too narrow in our tests on five oxides.", "r²SCAN can choose the wrong magnetic order, or give one to a crystal that really has none."], "values": {"sites": {"Gd": {"Vzz_1e21_V_per_m2": -5.08, "asymmetry": 0.0, "isotope": "155Gd", "quadrupole_coupling_size_MHz": 156, "highest_NQR_line_MHz": 77.9}, "Yb": {"Vzz_1e21_V_per_m2": null}, "P1": {"Vzz_1e21_V_per_m2": -0.55, "asymmetry": 0.0}, "P2": {"Vzz_1e21_V_per_m2": -1.2, "asymmetry": 0.01}, "O1": {"Vzz_1e21_V_per_m2": 9.32, "asymmetry": 0.15, "Vzz_axis": "towards a neighbouring P", "isotope": "17O", "quadrupole_coupling_size_MHz": 5.77, "highest_NQR_line_MHz": 1.72}, "O2": {"Vzz_1e21_V_per_m2": 8.75, "asymmetry": 0.18, "Vzz_axis": "towards a neighbouring P", "isotope": "17O", "quadrupole_coupling_size_MHz": 5.42, "highest_NQR_line_MHz": 1.61}}}, "structure": {"cell": {"a": 6.918, "c": 6.038}, "sites": [["Gd", "2a", 0, 0, 0], ["Yb", "2c", 0, 0.5, 0.25], ["P", "2b", 0, 0, 0.5], ["P", "2d", 0, 0.5, 0.75], ["O", "8i", 0.1761, 0, 0.6568], ["O", "8i", 0.3274, 0, 0.0892]], "relaxed_in": "r²SCAN", "starting_structure": "a calculated one from the Alexandria database"}, "ground_state": {"method": "r²SCAN", "program": "dft", "energy_above_hull_meV_per_atom": 4, "magnetic_order": "antiferromagnetic"}, "notes_on_the_results": {"notes": ["In 10²¹ V/m², Vzz comes out as +3.95 (asymmetry 0.66) at Yb. That isn't given as a value, since the f shell may be partly filled, and this calculation can't be relied on for which of its orbitals are filled."]}, "run_times": {"this_property": ["r²SCAN single point with electric field gradients (48 atoms, 75 k-points, spin-polarised): 11 min on 16 vCPUs (AMD EPYC).", "r²SCAN single point (48 atoms, 75 k-points, spin-polarised): 26 min on 16 vCPUs (Intel Xeon).", "Together these used 10 vCPU-hours."]}}